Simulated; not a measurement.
{"formula": "Pd2VSe4", "space_group": "C2/m", "property": "band gap", "method": {"name": "HSE06, without phonons or spin–orbit coupling", "program": "dft", "known_error": "In our tests HSE06 left no gap in two magnets that are measured to have one of about 1 eV or more."}, "notes": ["The calculation keeps the crystal's symmetry, so it could miss a gap that needs orbitals or charges to order, or atoms to pair.", "Spin–orbit coupling, which is left out, can open a gap in a partly filled 4d or 5d shell.", "The remaining notes are on the crystal's structure and ground state.", "A non-collinear magnetic order, of which none was calculated, may be lower.", "Without a U, r²SCAN can turn an insulating sulfide or selenide with moments into a metal, as r²SCAN did GaV₄S₈ in our tests, though most such metals had no gap in HSE06 either.", "r²SCAN can give a metal moments that are too large, or that the real one lacks, and can choose the wrong order."], "values": {"band_gap_eV": 0.0}, "structure": {"cell": {"a": 12.704, "b": 3.752, "c": 6.518, "beta": 118.96}, "sites": [["Pd", "4i", 0.2617, 0, 0.2898], ["V", "2a", 0, 0, 0], ["Se", "4i", 0.114, 0, 0.4442], ["Se", "4i", 0.374, 0, 0.0373]], "relaxed_in": "r²SCAN", "starting_structure": "a calculated one from the Alexandria database"}, "ground_state": {"method": "r²SCAN", "program": "dft", "energy_above_hull_meV_per_atom": 94, "band_gap_eV": 0.0, "magnetic_order": "antiferromagnetic"}, "run_times": {"this_property": ["HSE06 single point with band energies (14 atoms, 64 k-points, bands at 13 k-points, spin-polarised): 84 s on 16 vCPUs (AMD EPYC).", "HSE06 single point with band energies (14 atoms, 64 k-points, bands at 13 k-points, spin-polarised): 65 s on 32 vCPUs (AMD EPYC).", "PBEsol+U single point, 6 runs (14 atoms, 15 k-points, spin-polarised): 8 to 12 s each on 4 vCPUs, summing to 60 s.", "PBEsol+U search for the lowest filling of the orbitals (14 atoms, 15 k-points, spin-polarised, light settings): 66 s on 4 vCPUs (AMD EPYC).", "Together these used 65 vCPU-minutes."]}}